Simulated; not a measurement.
{"material": "amorphous SiO₂/largely crystalline HfO₂ with an oxide layer of 75% Dy and 25% Sc", "family": "dipole layers between amorphous silica and largely crystalline hafnia", "design": {"dopant": "Sc", "codopant": "Dy", "share": 75}, "added_cations_1e14_per_cm2": {"Dy": 5.44, "Sc": 1.81}, "method": "Learned potentials made this structure. NEP89 quenched the two films, and PET-MAD relaxed them, and then, with every mass set to 25 u, melted the middle of the stack at 5000 K, held it at 3200 K for 4.5 ps, cooled it to 1400 K in 9 ps and then to 100 K, and relaxed it. r²SCAN in our DFT code at 500 eV (PAW, Γ point, dipole correction) then relaxed it for up to 12 steps, towards 0.12 eV/Å. Atoms tagged 0 stayed where the potentials put them, and those tagged 2 moved as one body. The undoped stacks' and crystalline oxides' values were calculated beforehand in our DFT code, with the same PAW files. A threshold shift is the vacuum step of a blank, which is the same stack with a layer of HfO₂, less this stack's. The learned potential is poor for open 4f shells, so it melted Y in place of Dy, and only the DFT relaxation tells the two apart. There Dy is trivalent, with its 4f electrons held in the core, so their levels are left out of the gap.", "check_against_measurements": "This method missed its check: for six elements, differences between mean shifts were 0.32 V off, where 0.25 was allowed and predicting no change gives 0.44. That supports a large change's direction, and not its size. The other quantities are unchecked. Measured with Dy alone, in other stacks: about −0.25 V from a 1 nm cap, of which an unknown share reached the interface (Van Elshocht et al., Journal of Vacuum Science and Technology B 27, 209, 2009). Measured with Sc alone, in other stacks: −0.05 V for a whole film of its oxide, with fixed charge taken out (Adachi et al., ECS Transactions 11(4), 157, 2007).", "limits": "There is no silicon channel, gate metal or fixed charge, and the layer was put at the interface by hand. The potentials have no explicit long-range electrostatics. PET-MAD's energies favour large dipoles more than r²SCAN's do, so it probably exaggerates differences between layers. The slab's free faces can set its gap. The melt's height is fixed by an assumed volume for each oxide, which the added thickness mostly repeats.", "note": "This is one small glass. Its step scatters from glass to glass by 0.6 to 1.2 V, depending on the layer, so only the mean of many is a prediction. A state's shares are as our DFT code divides it among the atoms, and another division would give other shares.", "caution": "Some of these results are doubtful; see the notes after them.", "zero_of_the_shifts": "The blank only adds HfO₂ to HfO₂, which should shift nothing, yet its vacuum step lies 0.26 ± 0.05 V from that of the stack with no layer, for an unknown cause. So the zero of these shifts is unsure by about that much, and those from the blank were mostly more negative than the measured ones.", "threshold_shift_of_all_cells_V": {"mean": -0.432, "standard_error": 0.078, "cells": 127, "mean_from_the_stack_with_no_layer": -0.169}, "left_out_of_the_mean_because": "the gap was under 0.2 eV", "r2SCAN": {"vacuum_step_hafnia_less_silica_eV": -0.35, "slab_gap_eV": 0.044, "highest_filled_state_shares": {"O": 0.95, "Si": 0.0, "Hf": 0.04, "Sc": 0.0, "Dy": 0.0}, "lowest_empty_state_shares": {"O": 0.96, "Si": 0.02, "Hf": 0.02, "Sc": 0.0, "Dy": 0.01}, "threshold_shift_V": -1.112, "largest_force_left_eV_per_angstrom": 0.334, "dopants": {"Dy": {"effective_coordination_number": 5.81, "oxygen_bond_angstrom": 2.298, "share_of_its_oxygens_on_Si": 0.56, "share_of_its_oxygens_on_Hf": 0.48}, "Sc": {"effective_coordination_number": 4.61, "oxygen_bond_angstrom": 2.115, "share_of_its_oxygens_on_Si": 0.33, "share_of_its_oxygens_on_Hf": 0.67}}, "Si_O_Si_bridges": 39, "oxygens_on_one_Si": 16, "O_O_bonds": 0}, "structure_from_the_learned_potentials": {"cell_angstrom": [10.5, 10.5, 29.0], "elements": "O Si O O O O O O O O O O O Si Si Si O O Si Si O O O O Si Si O Si Si O Si O Si O O O O Si O Si Si O O O Si O O O O O Si O O O O O O O Si O Si O Si O O Si Si Si Si O O O Hf O O Hf Hf O O O O O O O O O O O O Hf O O O Hf O Hf O O O O O O Hf O Hf O O Hf Hf Hf O O Hf O O O Hf Hf O O O O Hf O Hf Hf O Hf O Hf O Hf O O Hf Hf O O O Hf O O O Hf O Sc O O O Dy Dy O O O Dy O Dy O O Sc O Dy Dy O", "tags": "01100111000100001100110111110001100100111000001010010110000111100011001111121122222111212221111211212221112211212222112211212122112221122211121211111111111111111111", "positions_angstrom": [[9.02, 7.674, 5.999], [6.054, 0.36, 13.52], [3.272, 6.891, 10.764], [6.569, 7.898, 8.609], [5.704, 0.952, 7.651], [1.175, 9.007, 12.683], [7.25, 6.351, 12.197], [2.718, 1.885, 9.276], [7.184, 9.766, 6.061], [5.627, 4.313, 5.433], [6.888, 3.154, 7.318], [1.006, 3.302, 10.735], [9.786, 10.264, 5.959], [10.114, 6.482, 6.337], [3.222, 9.884, 6.279], [6.782, 3.162, 5.689], [4.655, 7.757, 15.556], [2.515, 6.664, 13.384], [4.653, 4.762, 6.699], [9.652, 3.538, 5.974], [5.632, 5.833, 10.214], [0.912, 6.033, 10.446], [3.261, 10.345, 7.831], [6.053, 2.463, 9.704], [6.127, 5.356, 11.698], [2.351, 6.159, 9.683], [1.812, 10.12, 10.26], [5.653, 7.956, 16.835], [9.175, 4.836, 8.596], [6.327, 1.685, 5.199], [5.993, 0.391, 6.127], [8.305, 2.108, 11.554], [1.434, 10.391, 11.876], [0.166, 2.249, 5.832], [3.303, 5.57, 6.274], [10.256, 4.738, 12.51], [5.41, 5.811, 7.664], [2.508, 6.942, 6.691], [2.667, 0.702, 12.574], [2.891, 2.32, 13.006], [7.766, 8.811, 9.347], [2.224, 7.022, 8.284], [3.272, 8.268, 6.199], [9.987, 6.098, 7.929], [8.67, 9.215, 6.49], [1.891, 0.118, 5.658], [7.041, 9.555, 13.253], [4.352, 3.371, 7.535], [6.385, 3.79, 11.897], [10.084, 5.055, 5.527], [0.534, 0.724, 6.361], [9.436, 4.389, 10.073], [1.067, 7.062, 5.98], [0.031, 0.698, 12.064], [4.792, 5.594, 12.651], [8.748, 9.251, 8.111], [8.274, 3.358, 5.118], [9.363, 3.619, 7.557], [5.638, 2.512, 8.124], [3.353, 3.05, 11.577], [6.734, 2.324, 11.272], [4.527, 8.128, 12.738], [0.193, 4.69, 10.988], [4.597, 10.316, 5.559], [0.81, 0.624, 7.991], [6.348, 6.304, 8.864], [2.544, 3.185, 10.212], [3.724, 6.794, 12.333], [2.168, 0.381, 8.881], [7.698, 5.417, 8.86], [5.908, 1.15, 12.059], [2.821, 4.606, 9.42], [9.143, 8.307, 15.955], [3.619, 6.081, 19.88], [7.24, 9.298, 20.098], [2.012, 0.846, 23.45], [1.995, 9.576, 19.579], [9.308, 6.485, 16.968], [3.761, 7.244, 23.881], [3.76, 10.051, 23.822], [7.259, 10.053, 23.83], [7.262, 1.995, 23.88], [3.761, 4.802, 23.827], [8.628, 1.325, 18.814], [7.506, 3.729, 20.319], [1.909, 3.002, 18.406], [9.001, 4.848, 21.874], [0.154, 8.755, 20.273], [9.01, 7.57, 22.066], [9.01, 0.848, 23.452], [5.51, 10.096, 21.868], [7.382, 2.91, 16.658], [1.803, 8.334, 18.108], [5.342, 9.959, 19.548], [0.518, 0.557, 19.376], [2.011, 6.096, 23.454], [7.157, 5.152, 15.165], [0.364, 6.078, 19.321], [9.0, 10.097, 21.868], [9.176, 9.44, 17.621], [7.259, 4.804, 23.835], [5.51, 4.848, 21.873], [5.512, 0.847, 23.454], [5.499, 3.962, 18.483], [5.523, 5.673, 19.523], [3.811, 8.838, 20.274], [3.761, 1.992, 23.88], [0.262, 3.433, 22.354], [10.49, 2.339, 18.73], [2.108, 4.859, 19.654], [2.009, 4.844, 21.872], [9.128, 3.012, 14.579], [3.763, 8.682, 22.351], [2.012, 2.318, 22.062], [5.511, 7.569, 22.068], [2.008, 10.093, 21.867], [0.887, 6.724, 17.361], [9.03, 5.287, 19.84], [0.259, 10.052, 23.82], [0.262, 7.244, 23.88], [3.382, 0.509, 18.992], [5.587, 6.708, 17.85], [0.262, 8.681, 22.35], [8.984, 4.043, 18.215], [7.261, 3.438, 22.357], [9.135, 9.893, 19.535], [7.262, 7.246, 23.882], [3.762, 3.433, 22.354], [0.202, 3.669, 20.268], [7.171, 2.768, 18.66], [0.263, 1.993, 23.879], [9.01, 6.098, 23.457], [5.513, 2.32, 22.068], [7.42, 6.353, 19.866], [8.792, 4.506, 16.051], [5.512, 6.097, 23.458], [9.011, 2.321, 22.066], [0.26, 4.802, 23.825], [5.764, 1.388, 19.034], [3.933, 2.408, 18.552], [3.58, 3.447, 20.247], [2.011, 7.567, 22.064], [0.059, 2.364, 16.732], [7.261, 8.687, 22.354], [9.025, 7.571, 13.973], [1.795, 3.55, 16.326], [3.796, 2.922, 16.609], [6.79, 1.386, 14.585], [5.436, 9.301, 17.714], [0.451, 6.391, 13.899], [9.188, 9.487, 12.839], [0.392, 4.99, 15.616], [0.725, 7.815, 15.625], [4.702, 10.365, 14.218], [8.7, 1.26, 15.879], [1.464, 2.768, 13.652], [3.208, 8.906, 14.285], [2.218, 5.274, 17.542], [9.455, 10.07, 14.851], [9.971, 2.618, 12.837], [4.101, 2.669, 13.959], [5.672, 3.295, 15.18], [6.497, 7.377, 13.95], [7.107, 8.11, 16.035]]}, "structure_after_r2SCAN": {"cell_angstrom": [10.5, 10.5, 29.0], "elements": "O Si O O O O O O O O O O O Si Si Si O O Si Si O O O O Si Si O Si Si O Si O Si O O O O Si O Si Si O O O Si O O O O O Si O O O O O O O Si O Si O Si O O Si Si Si Si O O O Hf O O Hf Hf O O O O O O O O O O O O Hf O O O Hf O Hf O O O O O O Hf O Hf O O Hf Hf Hf O O Hf O O O Hf Hf O O O O Hf O Hf Hf O Hf O Hf O Hf O O Hf Hf O O O Hf O O O Hf O Sc O O O Dy Dy O O O Dy O Dy O O Sc O Dy Dy O", "tags": "01100111000100001100110111110001100100111000001010010110000111100011001111121122222111212221111211212221112211212222112211212122112221122211121211111111111111111111", "positions_angstrom": [[9.02, 7.674, 5.999], [5.853, 0.68, 13.519], [3.313, 6.927, 10.757], [6.569, 7.898, 8.609], [5.704, 0.952, 7.651], [0.958, 9.048, 12.427], [7.263, 6.534, 11.988], [2.662, 1.901, 9.337], [7.184, 9.766, 6.061], [5.627, 4.313, 5.433], [6.888, 3.154, 7.318], [1.031, 3.412, 10.852], [9.786, 10.264, 5.959], [10.114, 6.482, 6.337], [3.222, 9.884, 6.279], [6.782, 3.162, 5.689], [4.675, 8.311, 15.393], [2.496, 6.834, 13.344], [4.653, 4.762, 6.699], [9.652, 3.538, 5.974], [5.587, 5.769, 10.175], [0.922, 6.133, 10.416], [3.261, 10.345, 7.831], [5.977, 2.556, 9.718], [6.162, 5.454, 11.66], [2.387, 6.191, 9.684], [1.904, 10.076, 10.233], [5.756, 8.712, 16.563], [9.175, 4.836, 8.596], [6.327, 1.685, 5.199], [5.993, 0.391, 6.127], [8.084, 1.799, 11.553], [1.348, 10.438, 11.741], [0.166, 2.249, 5.832], [3.303, 5.57, 6.274], [10.244, 4.958, 12.463], [5.41, 5.811, 7.664], [2.508, 6.942, 6.691], [2.519, 0.633, 12.686], [2.834, 2.251, 13.056], [7.728, 8.863, 9.329], [2.224, 7.022, 8.284], [3.272, 8.268, 6.199], [9.987, 6.098, 7.929], [8.67, 9.215, 6.49], [1.891, 0.118, 5.658], [6.804, 9.918, 13.127], [4.352, 3.371, 7.535], [6.462, 3.879, 11.968], [10.084, 5.055, 5.527], [0.534, 0.724, 6.361], [9.472, 4.373, 10.065], [1.067, 7.062, 5.98], [0.106, 0.95, 11.758], [4.845, 5.706, 12.683], [8.748, 9.251, 8.111], [8.274, 3.358, 5.118], [9.363, 3.619, 7.557], [5.638, 2.512, 8.124], [3.336, 2.995, 11.662], [6.588, 2.364, 11.274], [4.479, 8.287, 12.692], [0.204, 4.802, 10.966], [4.597, 10.316, 5.559], [0.81, 0.624, 7.991], [6.348, 6.304, 8.864], [2.541, 3.202, 10.279], [3.744, 6.912, 12.33], [2.168, 0.381, 8.881], [7.698, 5.417, 8.86], [5.543, 1.389, 12.055], [2.841, 4.62, 9.496], [9.159, 9.029, 15.491], [3.642, 6.911, 19.368], [7.214, 10.182, 19.644], [1.971, 1.768, 22.963], [1.968, 10.493, 19.108], [9.398, 7.347, 16.635], [3.72, 8.167, 23.394], [3.72, 10.974, 23.335], [7.219, 10.976, 23.343], [7.222, 2.917, 23.393], [3.721, 5.724, 23.34], [8.569, 2.171, 18.353], [7.312, 4.757, 19.823], [1.87, 3.822, 17.913], [8.961, 5.771, 21.387], [0.114, 9.636, 19.765], [8.97, 8.492, 21.579], [8.97, 1.77, 22.965], [5.469, 11.019, 21.382], [7.284, 3.534, 16.244], [1.804, 9.296, 17.574], [5.306, 10.842, 19.135], [0.465, 1.444, 18.933], [1.971, 7.019, 22.967], [7.183, 5.717, 14.797], [0.392, 6.978, 18.936], [8.96, 11.02, 21.381], [9.119, 10.343, 17.087], [7.218, 5.727, 23.348], [5.47, 5.771, 21.386], [5.472, 1.769, 22.967], [5.442, 4.779, 17.925], [5.527, 6.318, 19.245], [3.758, 9.737, 19.793], [3.72, 2.915, 23.393], [0.221, 4.355, 21.867], [10.443, 3.213, 18.321], [2.112, 5.724, 19.196], [1.968, 5.766, 21.385], [8.956, 3.409, 14.246], [3.722, 9.604, 21.864], [1.971, 3.24, 21.576], [5.471, 8.492, 21.582], [1.968, 11.015, 21.38], [0.912, 7.631, 17.008], [9.023, 6.208, 19.338], [0.218, 10.974, 23.333], [0.222, 8.167, 23.393], [3.346, 1.374, 18.439], [5.713, 7.471, 17.575], [0.221, 9.604, 21.863], [8.891, 4.877, 17.774], [7.221, 4.36, 21.87], [9.092, 10.758, 19.076], [7.222, 8.168, 23.396], [3.721, 4.356, 21.867], [0.145, 4.584, 19.783], [7.101, 3.618, 18.232], [0.222, 2.915, 23.392], [8.969, 7.021, 22.97], [5.473, 3.242, 21.581], [7.388, 7.279, 19.383], [8.84, 5.005, 15.625], [5.472, 7.02, 22.971], [8.971, 3.244, 21.579], [0.22, 5.725, 23.338], [5.701, 2.26, 18.623], [3.891, 3.262, 18.023], [3.603, 4.317, 19.741], [1.971, 8.489, 21.578], [-0.119, 3.234, 16.33], [7.22, 9.609, 21.867], [8.887, 8.203, 13.606], [1.692, 4.34, 15.859], [3.771, 3.826, 16.043], [6.636, 1.734, 14.488], [5.51, 10.097, 17.328], [0.29, 7.012, 13.367], [8.821, 10.183, 12.359], [0.233, 5.613, 15.094], [0.798, 8.492, 15.107], [4.555, 10.575, 14.317], [8.573, 1.75, 15.757], [1.495, 2.907, 13.706], [2.959, 9.066, 14.18], [2.131, 6.108, 17.054], [9.357, 10.822, 14.336], [10.089, 2.81, 12.832], [4.068, 2.324, 14.084], [5.691, 3.788, 14.731], [6.569, 7.708, 13.726], [7.144, 8.775, 15.699]]}, "notes_on_the_results": {"known_limit": "Where our DFT code holds a lanthanide's 4f shell in the core, it uses pslibrary's PAW files with an added f projector. That projector was set by agreement with VASP, so a repeat in VASP isn't wholly independent. "}, "run_times": ["melt and quench of 2 cells with the learned potential PET-MAD, 64 runs (164 atoms): 2,870 to 5,125 s each on 4 vCPUs (AMD EPYC).", "r²SCAN relaxation in our DFT code, 128 runs (164 atoms): 122 to 1,159 s each on 16 vCPUs (AMD EPYC, Intel Xeon).", "HSE06 single point in our DFT code, 4 runs (164 atoms): 461 to 818 s each on 16 vCPUs (AMD EPYC, Intel Xeon)."]}